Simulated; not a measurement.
{"material": "amorphous SiO₂/largely crystalline HfO₂ with an oxide layer of Po", "family": "dipole layers between amorphous silica and largely crystalline hafnia", "design": {"dopant": "Po", "codopant": null, "share": 50}, "added_cations_1e14_per_cm2": {"Po": 7.26}, "method": "Learned potentials made this structure. NEP89 quenched the two films, and PET-MAD relaxed them, and then, with every mass set to 25 u, melted the middle of the stack at 5000 K, held it at 3200 K for 4.5 ps, cooled it to 1400 K in 9 ps and then to 100 K, and relaxed it. r²SCAN at 500 eV (PAW, Γ point, dipole correction) then relaxed it for up to 12 steps, towards 0.12 eV/Å. Atoms tagged 0 stayed where the potentials put them, and those tagged 2 moved as one body. The undoped stacks' and crystalline oxides' values were calculated beforehand in the DFT code, with the same PAW files. A threshold shift is the vacuum step of a blank, which is the same stack with a layer of HfO₂, less this stack's.", "check_against_measurements": "This method missed its check: for six elements, differences between mean shifts were 0.32 V off, where 0.25 was allowed and predicting no change gives 0.44. That supports a large change's direction, and not its size. The other quantities are unchecked. No measured shift was compared for Po.", "limits": "There is no silicon channel, gate metal or fixed charge, and the layer was put at the interface by hand. The potentials have no explicit long-range electrostatics. PET-MAD's energies favour large dipoles more than r²SCAN's do, so it probably exaggerates differences between layers. The slab's free faces can set its gap. The melt's height is fixed by an assumed volume for each oxide, which the added thickness mostly repeats.", "note": "This is one small glass. Its step scatters from glass to glass by 0.6 to 1.2 V, depending on the layer, so only the mean of many is a prediction. A state's shares are as the DFT code divides it among the atoms, and another division would give other shares.", "zero_of_the_shifts": "The blank only adds HfO₂ to HfO₂, which should shift nothing, yet its vacuum step lies 0.26 ± 0.05 V from that of the stack with no layer, for an unknown cause. So the zero of these shifts is unsure by about that much, and those from the blank were mostly more negative than the measured ones.", "threshold_shift_of_all_cells_V": {"mean": -0.785, "standard_error": 0.059, "cells": 126, "mean_from_the_stack_with_no_layer": -0.517}, "r2SCAN": {"vacuum_step_hafnia_less_silica_eV": -1.476, "slab_gap_eV": 3.015, "highest_filled_state_shares": {"O": 0.85, "Si": 0.0, "Hf": 0.02, "Po": 0.13}, "lowest_empty_state_shares": {"O": 0.46, "Si": 0.01, "Hf": 0.04, "Po": 0.5}, "threshold_shift_V": 0.469, "largest_force_left_eV_per_angstrom": 0.646, "dopants": {"Po": {"effective_coordination_number": 3.77, "oxygen_bond_angstrom": 2.095, "share_of_its_oxygens_on_Si": 0.3, "share_of_its_oxygens_on_Hf": 0.39}}, "Si_O_Si_bridges": 44, "oxygens_on_one_Si": 8, "O_O_bonds": 0}, "structure_from_the_learned_potentials": {"cell_angstrom": [10.5, 10.5, 30.0], "elements": "O Si O Si O O O O O O Si O Si O O O O Si O Si O O O Si O O Si O O O O Si Si Si O O Si O Si O O O O O O O Si Si Si O Si O Si Si O Si O O O O Si O Si Si O O O O O O Si O O Hf O O Hf Hf Hf Hf O Hf O O Hf O Hf Hf Hf Hf O Hf O O O Hf O O Hf Hf O O O O O O O O O O O Hf Hf O O O O O Hf O Hf Hf O Hf Hf O O O Hf O O O O O O O Hf O O O O O O O O Po O O Po O Po O O O O O O Po O O O O O Po Po O Po Po", "tags": "011100111010010010100100011001100000111000110001110100000111101111111011211212222112122221111221122112222122121211212221211211122221121111121211111111111111111111111111", "positions_angstrom": [[3.092, 1.121, 7.803], [1.557, 0.657, 12.861], [5.283, 5.992, 10.069], [5.937, 9.025, 11.011], [2.183, 6.984, 6.011], [3.866, 6.94, 8.052], [1.901, 2.305, 9.761], [10.152, 7.838, 10.336], [4.13, 1.377, 10.725], [9.058, 6.115, 8.721], [4.929, 3.771, 12.738], [5.565, 9.463, 7.644], [1.804, 0.98, 8.768], [0.15, 5.212, 10.429], [3.583, 2.873, 5.988], [0.832, 9.074, 6.65], [8.91, 1.266, 10.555], [8.568, 6.41, 7.21], [2.049, 10.175, 9.727], [7.041, 9.083, 8.206], [3.903, 4.361, 8.286], [2.06, 8.045, 11.26], [1.005, 6.893, 8.323], [4.42, 4.039, 6.771], [9.868, 6.897, 6.321], [6.226, 7.705, 11.916], [5.672, 1.454, 11.25], [9.535, 0.22, 5.642], [8.294, 2.97, 8.271], [8.054, 5.986, 18.504], [4.371, 9.013, 10.55], [8.001, 0.454, 6.174], [0.483, 0.132, 6.376], [3.167, 1.306, 6.197], [6.786, 10.088, 5.437], [8.024, 4.979, 6.588], [2.538, 6.529, 11.626], [5.975, 4.988, 12.424], [9.547, 4.748, 11.562], [7.524, 7.674, 7.452], [7.779, 2.079, 5.996], [0.487, 0.898, 7.823], [6.956, 8.924, 9.774], [1.419, 6.004, 12.637], [7.997, 10.326, 7.704], [5.934, 3.531, 6.978], [3.774, 6.914, 6.408], [8.108, 2.545, 9.876], [2.932, 2.452, 11.018], [2.03, 2.133, 12.348], [7.532, 3.424, 6.92], [3.973, 6.559, 12.342], [3.947, 5.738, 9.159], [5.308, 9.598, 6.047], [4.627, 8.132, 5.696], [0.841, 7.464, 6.799], [4.285, 0.281, 5.63], [6.543, 2.108, 10.057], [6.148, 10.472, 11.718], [0.656, 5.929, 15.169], [9.134, 0.444, 11.978], [4.343, 5.45, 5.943], [10.423, 6.486, 9.459], [5.427, 6.308, 11.67], [8.451, 3.842, 10.787], [8.592, 9.361, 11.977], [0.263, 0.136, 12.033], [2.698, 5.804, 10.177], [8.65, 1.133, 13.327], [1.712, 0.873, 5.565], [2.849, 9.426, 10.928], [5.737, 2.37, 12.58], [3.686, 3.119, 22.557], [3.913, 10.274, 20.41], [2.548, 10.158, 18.865], [8.887, 8.365, 24.511], [1.289, 8.6, 19.27], [10.184, 3.114, 24.139], [2.272, 8.367, 23.038], [4.936, 3.115, 24.141], [6.407, 10.115, 22.749], [3.904, 3.119, 20.418], [5.217, 1.414, 20.763], [8.936, 6.614, 22.554], [8.905, 9.88, 20.377], [8.886, 1.367, 24.511], [10.183, 6.614, 24.139], [10.185, 10.114, 24.14], [7.52, 1.365, 23.036], [8.704, 6.547, 20.371], [2.391, 6.642, 19.12], [1.239, 4.796, 19.362], [7.389, 1.178, 16.346], [8.936, 10.113, 22.554], [3.638, 8.368, 24.515], [6.244, 4.791, 18.729], [2.887, 1.558, 17.15], [3.637, 4.871, 24.515], [2.271, 4.868, 23.04], [3.986, 6.718, 20.383], [10.392, 3.307, 15.442], [0.828, 4.865, 24.562], [3.637, 1.368, 24.514], [8.887, 4.866, 24.512], [1.158, 6.617, 22.75], [10.142, 5.097, 20.554], [8.937, 3.115, 22.553], [6.08, 8.364, 24.559], [8.04, 1.362, 20.792], [6.409, 3.114, 22.75], [10.158, 3.936, 12.806], [4.935, 10.114, 24.14], [8.952, 3.289, 20.413], [4.951, 8.554, 20.355], [6.079, 1.364, 24.562], [4.207, 3.862, 14.149], [1.158, 3.115, 22.752], [1.158, 10.117, 22.751], [7.522, 4.865, 23.036], [7.53, 10.029, 18.951], [2.27, 1.366, 23.04], [5.851, 8.678, 18.324], [7.718, 8.256, 20.961], [7.52, 8.365, 23.036], [1.477, 1.472, 18.738], [2.514, 4.839, 20.982], [0.192, 10.447, 19.709], [3.686, 10.116, 22.556], [4.934, 6.614, 24.14], [6.407, 6.614, 22.749], [3.687, 6.618, 22.555], [7.613, 4.844, 20.91], [1.264, 8.377, 17.263], [0.829, 8.365, 24.563], [0.1, 2.916, 19.376], [2.546, 1.427, 20.816], [6.521, 1.384, 19.187], [4.968, 4.87, 20.383], [2.661, 8.174, 14.949], [0.829, 1.364, 24.563], [0.36, 5.743, 17.806], [6.079, 4.864, 24.561], [2.485, 8.468, 20.933], [4.684, 0.303, 15.324], [0.235, 0.965, 17.232], [4.28, 3.18, 16.259], [6.617, 8.833, 16.495], [7.668, 3.141, 18.878], [9.879, 1.361, 15.462], [8.856, 6.159, 12.134], [1.297, 4.276, 14.11], [5.155, 2.908, 18.698], [3.767, 3.766, 11.522], [1.249, 0.749, 14.442], [2.609, 4.26, 16.201], [5.075, 0.038, 18.63], [5.456, 6.724, 18.836], [3.004, 10.005, 16.308], [2.536, 3.304, 18.937], [5.517, 4.758, 16.886], [2.764, 10.189, 12.375], [4.045, 8.478, 17.294], [9.112, 7.606, 16.044], [9.234, 5.78, 16.539], [6.661, 10.283, 15.13], [9.996, 8.029, 19.924], [9.991, 7.868, 12.337], [2.347, 6.839, 16.424]]}, "structure_after_r2SCAN": {"cell_angstrom": [10.5, 10.5, 30.0], "elements": "O Si O Si O O O O O O Si O Si O O O O Si O Si O O O Si O O Si O O O O Si Si Si O O Si O Si O O O O O O O Si Si Si O Si O Si Si O Si O O O O Si O Si Si O O O O O O Si O O Hf O O Hf Hf Hf Hf O Hf O O Hf O Hf Hf Hf Hf O Hf O O O Hf O O Hf Hf O O O O O O O O O O O Hf Hf O O O O O Hf O Hf Hf O Hf Hf O O O Hf O O O O O O O Hf O O O O O O O O Po O O Po O Po O O O O O O Po O O O O O Po Po O Po Po", "tags": "011100111010010010100100011001100000111000110001110100000111101111111011211212222112122221111221122112222122121211212221211211122221121111121211111111111111111111111111", "positions_angstrom": [[3.092, 1.121, 7.803], [1.585, 0.854, 12.788], [5.297, 6.019, 10.044], [5.907, 9.054, 10.982], [2.183, 6.984, 6.011], [3.866, 6.94, 8.052], [1.878, 2.352, 9.678], [10.147, 7.789, 10.452], [4.108, 1.423, 10.614], [9.058, 6.115, 8.721], [4.892, 3.843, 12.616], [5.565, 9.463, 7.644], [1.804, 0.98, 8.768], [0.123, 5.2, 10.421], [3.583, 2.873, 5.988], [0.832, 9.074, 6.65], [8.889, 1.258, 10.503], [8.568, 6.41, 7.21], [2.005, 10.179, 9.721], [7.041, 9.083, 8.206], [3.903, 4.361, 8.286], [2.078, 8.098, 11.339], [1.005, 6.893, 8.323], [4.42, 4.039, 6.771], [9.868, 6.897, 6.321], [6.236, 7.748, 11.891], [5.621, 1.489, 11.19], [9.535, 0.22, 5.642], [8.294, 2.97, 8.271], [7.68, 6.836, 18.104], [4.347, 9.038, 10.524], [8.001, 0.454, 6.174], [0.483, 0.132, 6.376], [3.167, 1.306, 6.197], [6.786, 10.088, 5.437], [8.024, 4.979, 6.588], [2.567, 6.58, 11.614], [6.007, 5.011, 12.373], [9.514, 4.735, 11.534], [7.524, 7.674, 7.452], [7.779, 2.079, 5.996], [0.487, 0.898, 7.823], [6.955, 8.972, 9.776], [1.483, 5.959, 12.6], [7.997, 10.326, 7.704], [5.934, 3.531, 6.978], [3.774, 6.914, 6.408], [8.094, 2.548, 9.856], [2.945, 2.542, 10.888], [2.065, 2.302, 12.227], [7.532, 3.424, 6.92], [4.01, 6.593, 12.32], [3.947, 5.738, 9.159], [5.308, 9.598, 6.047], [4.627, 8.132, 5.696], [0.841, 7.464, 6.799], [4.285, 0.281, 5.63], [6.525, 2.125, 10.029], [6.076, 10.509, 11.698], [0.255, 6.246, 14.714], [9.059, 0.454, 11.942], [4.343, 5.45, 5.943], [10.409, 6.523, 9.49], [5.459, 6.345, 11.638], [8.393, 3.846, 10.771], [8.602, 9.37, 11.993], [0.185, 0.348, 12.172], [2.696, 5.865, 10.163], [8.322, 1.171, 13.176], [1.712, 0.873, 5.565], [2.828, 9.463, 10.922], [5.644, 2.389, 12.551], [3.291, 3.96, 22.158], [3.515, 11.087, 20.028], [2.195, 10.999, 18.444], [8.491, 9.206, 24.112], [0.915, 9.448, 18.866], [9.788, 3.955, 23.74], [1.877, 9.207, 22.64], [4.54, 3.955, 23.742], [6.012, 10.955, 22.35], [3.483, 3.97, 20.042], [4.799, 2.212, 20.433], [8.54, 7.454, 22.154], [8.556, 10.712, 20.01], [8.491, 2.208, 24.112], [9.788, 7.454, 23.74], [9.789, 10.954, 23.741], [7.125, 2.205, 22.637], [8.339, 7.394, 19.924], [2.029, 7.467, 18.706], [0.852, 5.646, 18.907], [7.416, 1.833, 15.704], [8.54, 10.954, 22.155], [3.242, 9.208, 24.116], [5.969, 5.643, 18.414], [2.244, 2.416, 16.636], [3.242, 5.712, 24.116], [1.876, 5.708, 22.641], [3.611, 7.529, 20.014], [9.922, 3.846, 15.443], [0.432, 5.706, 24.162], [3.242, 2.208, 24.115], [8.492, 5.707, 24.113], [0.763, 7.457, 22.351], [9.772, 5.949, 20.112], [8.542, 3.956, 22.154], [5.685, 9.204, 24.16], [7.659, 2.2, 20.444], [6.013, 3.955, 22.352], [10.164, 3.843, 12.712], [4.539, 10.954, 23.741], [8.587, 4.132, 20.036], [4.574, 9.379, 19.978], [5.684, 2.205, 24.163], [4.073, 4.034, 13.965], [0.763, 3.956, 22.353], [0.763, 10.957, 22.352], [7.126, 5.705, 22.637], [7.182, 10.913, 18.591], [1.875, 2.207, 22.641], [5.54, 9.453, 17.992], [7.351, 9.098, 20.548], [7.125, 9.206, 22.637], [1.037, 2.285, 18.388], [2.105, 5.671, 20.557], [-0.098, 11.265, 19.503], [3.291, 10.957, 22.157], [4.539, 7.455, 23.74], [6.012, 7.455, 22.35], [3.292, 7.458, 22.156], [7.235, 5.679, 20.482], [1.02, 9.233, 16.846], [0.434, 9.206, 24.164], [-0.276, 3.758, 18.987], [2.144, 2.268, 20.393], [6.136, 2.195, 18.92], [4.584, 5.69, 20.037], [2.482, 8.963, 14.573], [0.434, 2.205, 24.164], [-0.049, 6.586, 17.32], [5.684, 5.704, 24.162], [2.095, 9.297, 20.519], [4.571, 1.158, 15.149], [-0.4, 1.552, 17.1], [4.072, 3.96, 16.089], [6.478, 9.616, 16.212], [7.313, 3.906, 18.508], [9.49, 1.905, 15.244], [8.844, 6.095, 12.232], [1.125, 4.505, 14.116], [4.791, 3.73, 18.394], [3.847, 3.836, 11.322], [1.406, 1.104, 14.373], [2.548, 5.21, 15.852], [4.712, 0.835, 18.226], [5.136, 7.519, 18.539], [2.739, 10.944, 15.98], [2.158, 4.138, 18.508], [5.378, 5.486, 16.518], [2.752, 10.353, 12.282], [3.805, 9.06, 16.943], [8.874, 7.997, 14.679], [9.04, 6.396, 15.878], [6.406, 10.87, 14.67], [9.58, 8.889, 19.382], [9.886, 7.839, 12.523], [2.337, 7.802, 16.148]]}, "run_times": ["melt and quench of 2 cells with the learned potential PET-MAD, 64 runs (168 atoms): 2,073 to 5,626 s each on 4 vCPUs (AMD EPYC, Intel Xeon).", "r²SCAN relaxation, 128 runs (168 atoms): 518 to 2,267 s each on 16 vCPUs (AMD EPYC, Intel Xeon).", "HSE06 single point, 4 runs (168 atoms): 678 to 897 s each on 16 vCPUs (AMD EPYC)."]}